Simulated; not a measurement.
{"formula": "BaSO4", "space_group": "Pnma", "property": "point defect", "of": {"defect": "interstitial O"}, "method": {"name": "DD-RSH-CAM supercell at one k-point, with the atoms held where r²SCAN left them after a search in PBEsol, and corrected for its size", "program": "VASP 6.6.1, with our DFT code for the band gap and the permittivities, and pydefect 0.10.1 for the correction", "known_error": "This sort of defect wasn't checked systematically, but donors' levels deeper than 0.1 eV were 0.4 eV from measured ones on average, and anion vacancies' 0.2 eV."}, "notes": ["Charges from +2 to −2 were calculated, in a supercell of 96 atoms whose images lie 11.4 Å apart. There, at one mean-value k-point, away from Γ, VASP relaxed 16 defect structures with PBEsol, and then, with r²SCAN, the best at each charge that the defect held. A relaxation stops, often at its first step in the second functional, once it is predicted to gain under 4 meV more in the first or 8 meV in the second, and that gain is counted. One that runs out of steps may have up to 50 meV left. The size correction (after Kumagai and Oba) uses a static permittivity of 8.5 to 16.0 by axis.", "Each charge's spin was chosen at a k-point that splits degenerate levels, and in PBEsol unless another came close there, so a higher one may be the true one. Only its likeliest places were calculated, so a lower one may have been missed. Only the nearest neighbours are listed, so longer bonds may be left out.", "The remaining notes are on the crystal's structure and ground state.", "The gap in r²SCAN is typically 20 to 30% too narrow, by our tests."], "caution": "Some of these results are doubtful; see the notes after them.", "values": {"host_band_gap_eV": 10.66, "stable_charges": [2, 1, 0, -1, -2], "transition_levels": [{"charges": "+2/+1", "above_valence_band_eV": 1.63, "below_conduction_band_eV": 9.03}, {"charges": "+1/0", "above_valence_band_eV": 3.07, "below_conduction_band_eV": 7.59}, {"charges": "0/-1", "above_valence_band_eV": 4.62, "below_conduction_band_eV": 6.04}, {"charges": "-1/-2", "above_valence_band_eV": 6.55, "below_conduction_band_eV": 4.11}]}, "structure": {"cell": {"a": 8.905, "b": 5.454, "c": 7.177}, "sites": [["Ba", "4c", 0.1845, 0.25, 0.1578], ["S", "4c", 0.0635, 0.25, 0.6906], ["O", "4c", 0.1851, 0.25, 0.5502], ["O", "4c", 0.4135, 0.25, 0.8941], ["O", "8d", 0.0807, 0.0291, 0.8115]], "relaxed_in": "r²SCAN", "starting_structure": "a measured one from the Crystallography Open Database"}, "ground_state": {"method": "r²SCAN", "program": "our DFT code", "energy_above_hull_meV_per_atom": 0, "magnetic_order": "none"}, "notes_on_the_results": {"notes": ["VASP then ran DD-RSH-CAM on five of the defect's structures and on the perfect cell, with the atoms held. Those are the states that were stable in r²SCAN or might become so, and the hybrid hasn't tested any other charge. The valence-band top is the perfect cell's highest level, moved by r²SCAN's step from its k-point to the true top, and the gap of 10.7 eV is DD-RSH-CAM's by our DFT code. DD-RSH-CAM's share of exact exchange falls from 100% at short range to 37% at long range, which is the inverse of the crystal's electronic permittivity, and is half way between at 0.3 Å.", "As the Fermi level rises through the gap, the defect's charge goes from +2 to +1, then 0, then −1, then −2. (+2/+1) lies 1.63 eV above the valence-band top and 9.03 eV below the conduction-band bottom. (+1/0) lies 3.07 eV above the valence-band top and 7.59 eV below the conduction-band bottom. (0/−1) lies 4.62 eV above the valence-band top and 6.04 eV below the conduction-band bottom. (−1/−2) lies 6.55 eV above the valence-band top and 4.11 eV below the conduction-band bottom.", "Counting from the valence-band top, the study from r²SCAN's energies, in HSE06's gap of 8.1 eV, has (+2/+1) at 0.32 eV; (+1/0) at 1.40 eV; (0/−1) at 3.13 eV; (−1/−2) at 4.39 eV. That puts (+2/+1) 7.80 eV, (+1/0) 6.72 eV, (0/−1) 4.99 eV and (−1/−2) 3.73 eV below HSE06's conduction-band bottom.", "At a charge of −2, it has 1 S at 1.46 Å, and 2 O atoms have moved 1.3 Å away from it. At a charge of −1, with one unpaired electron and 92% of the atoms' spin on one O, it has 1 S at 1.45 Å, and 2 O atoms have moved 1.0 to 1.1 Å away from it. At a charge of 0, it has 1 O at 1.48 Å and 1 S at 1.56 Å, and 2 O atoms have moved 0.7 Å away from it. At a charge of +1, with one unpaired electron and 76% of the atoms' spin on one O, it has 1 O at 1.34 Å, and 2 O atoms have moved 0.6 to 0.7 Å away from it. At a charge of +2, it has 2 O at 1.39 to 1.53 Å.", "At a charge of +2, DD-RSH-CAM leaves a force of 2.3 eV/Å, net of any in the perfect cell, on an atom, so that state might gain up to some tenths of an eV by relaxing.", "In the study in r²SCAN, the last hole at a charge of +2 is bound hardly more deeply, if at all, than one that traps itself in the perfect crystal, which gains 1.06 eV with its self-interaction avoided. So it may belong or pass to the host, and that charge may not be stable. In our tests on nine oxides of Zn, Cd or main-group metals, DD-RSH-CAM's gap was always wider than the measured one, by 0.7 eV on average. So this gap may be too wide, and levels may lie nearer one edge or both than is given.", "The remaining notes are on the crystal's structure and ground state.", "Learned potentials relaxed some other structures of this formula and put them higher, and DFT didn't calculate them, so one may still be lower."]}, "run_times": {"this_property": ["Our DFT code, r²SCAN DFPT permittivity and Born charges with their ground state (24 atoms, 36 k-points, further k-points of its own for the field's response): 17 s on 16 vCPUs (AMD EPYC).", "Our DFT code, RPA@r²SCAN dielectric matrix at one q-point with its ground state (24 atoms, 2 k-points, 1,454 empty bands, 150 eV screening cutoff): 45 s on 16 vCPUs (AMD EPYC).", "Our DFT code, DD-RSH-CAM single point (24 atoms, 16 k-points): 72 s on 16 vCPUs (AMD EPYC).", "Our DFT code, DD-RSH-CAM's screened stand-in single point with band energies (24 atoms, 16 k-points, bands at 2 k-points): 86 s on 16 vCPUs (AMD EPYC).", "Our DFT code, r²SCAN single point (24 atoms, 36 k-points): 12 s on 4 vCPUs (AMD EPYC).", "Our DFT code, HSE06 single point with band energies (24 atoms, 16 k-points, bands at 2 k-points): 74 s on 16 vCPUs (AMD EPYC).", "Our DFT code, r²SCAN single point with band energies (24 atoms, 64 k-points, bands at 4 k-points): 21 s on 4 vCPUs (AMD EPYC).", "Our DFT code, r²SCAN DFPT Γ-point phonons, permittivity and Born charges with their ground state (24 atoms, 36 k-points, further k-points of its own for the field's response): 50 s on 16 vCPUs (AMD EPYC).", "pydefect, finite-size charge corrections, 19 runs: 2 to 3 s each on 4 vCPUs, summing to 42 s.", "Its runs, timed or not, include those on the perfect crystal, and the semilocal search for the defect's structures."]}}